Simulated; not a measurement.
{"formula": "CaIrGaSn", "space_group": "Amm2", "property": "Mössbauer parameters", "of": {"nucleus": "193Ir"}, "method": {"name": "r²SCAN", "program": "dft", "known_error": "These runs use's own PAW data, which differ from the ground state's."}, "notes": ["Spin–orbit coupling is left out, which can move the gradients at and beside Ir and Sn. In our tests it moved some heavy elements' by next to nothing, and Bi's in Bi₂Se₃ by over half.", "Where the asymmetry is near 1, the signs and Vzz's axis say little."], "values": {"sites": {"Ir1": {"isomer_shift_mm_per_s": 0.39, "quadrupole_splitting_mm_per_s": 1.44, "Vzz_1e21_V_per_m2": 8.37, "asymmetry": 0.85, "Vzz_axis": "along c (towards a neighbouring Ca)"}, "Ir2": {"isomer_shift_mm_per_s": 0.32, "quadrupole_splitting_mm_per_s": -1.41, "Vzz_1e21_V_per_m2": -8.79, "asymmetry": 0.49, "Vzz_axis": "along b"}}, "mean_isomer_shift_mm_per_s": 0.35}, "structure": {"cell": {"a": 7.374, "b": 4.241, "c": 10.636}, "sites": [["Ca", "2a", 0, 0, 0], ["Ca", "2b", 0.5, 0, 0.1306], ["Ir", "2a", 0, 0, 0.2685], ["Ir", "2b", 0.5, 0, 0.8418], ["Ga", "4c", 0.1925, 0, 0.7184], ["Sn", "4c", 0.2954, 0, 0.4146]], "relaxed_in": "r²SCAN", "starting_structure": "a calculated one from the Open Quantum Materials Database"}, "ground_state": {"method": "r²SCAN", "program": "dft", "energy_above_hull_meV_per_atom": 24, "magnetic_order": "none"}, "notes_on_the_results": {"notes": ["The parameters are for atoms at rest. Velocities are for the γ ray of 73 keV. The splitting has the sign of eQVzz, for the ground level's tabulated quadrupole moment Q of +751 mb (Stone, IAEA, INDC(NDS)-0833, 2021). A site's number counts its element's sites in the structure's order.", "By Löwdin's projections in the DFT code, Ir1's d orbitals hold 8.21 electrons, and dxy + dx²−y² − (dxz + dyz)/2 − dz² is −0.09, with z along the axis of Vzz; Ir2's d orbitals hold 8.22 electrons, and dxy + dx²−y² − (dxz + dyz)/2 − dz² is −0.01, with z along the axis of Vzz. These counts move charge from anions to cations, so they compare only between sites with like neighbours, and to about 0.03 electron. A positive imbalance makes Vzz more positive, but uneven p orbitals, which aren't counted, often outweigh it.", "The isomer shift is against Ir metal, from the density at the nucleus by a straight line that is fitted to the measured shifts of 7 sites. So few sites make the known error itself unsure, and five of them are complex ions, which we calculated in salts of our own choice."]}, "run_times": {"this_property": ["r²SCAN single point with electric field gradients (8 atoms, 2,520 k-points): 3.2 min on 4 vCPUs (Intel Xeon).", "r²SCAN single point with electric field gradients on a coarser k-mesh as a check (8 atoms, 1,344 k-points): 2.8 min on 4 vCPUs (Intel Xeon).", "r²SCAN single point (8 atoms, 540 k-points): 58 s on 4 vCPUs (Intel Xeon).", "Together these used 28 vCPU-minutes."]}}